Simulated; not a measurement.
{"formula": "InBr3", "space_group": "C2/m", "property": "relaxed structure and ground state", "method": {"name": "PBE", "program": "VASP 6.6.1", "in_general": "The crystal is relaxed with density functional theory in VASP, a plane-wave PAW code, using PBE, a GGA functional, with spin. DFT starts from a learned potential's guess (PET-MAD or PET-OMat) where that lies near the starting structure, and from the starting structure too where the guess goes far. A few collinear magnetic orders are tried wherever a moment survives, and the relaxation keeps the starting symmetry unless such an order lowers it. All this is at 0 K, for perfectly ordered crystals, without zero-point energy, spin–orbit coupling, a Hubbard U or long-range dispersion forces. VASP gives the energies, forces and stresses, and our own optimiser moves the atoms and the cell, with the stress corrected for the finite cutoff."}, "caution": "Some of these results are doubtful; see the notes after them.", "values": {"volume_Å3_per_atom": 37.77, "density_g_per_cm3": 3.9, "formation_energy_eV_per_atom": -0.843, "band_gap_eV": 2.63, "least_direct_gap_eV": 2.69, "magnetic_order": "none"}, "structure": {"cell": {"a": 6.932, "b": 12.003, "c": 7.58, "beta": 106.61}, "sites": [["In", "4g", 0, 0.1667, 0], ["Br", "4i", 0.2092, 0, 0.2166], ["Br", "8j", 0.2532, 0.1791, 0.7837]], "relaxed_in": "PBE", "starting_structure": "a measured one from the Crystallography Open Database", "before_relaxation": {"space_group": "C2/m", "cell": {"a": 6.646, "b": 11.641, "c": 6.633, "beta": 108.99}, "sites": [["In", "4g", 0, 0.1666, 0], ["Br", "4i", 0.2309, 0, 0.2462], ["Br", "8j", 0.2466, 0.1746, 0.7579]]}}, "measured": ["Measured at an unlisted temperature: a = 6.646 Å, b = 11.641 Å, c = 6.633 Å and β = 108.99° (Staffel and Meyer, Zeitschrift für anorganische und allgemeine Chemie 563, 27, 1988; COD 1539511). The relaxed volume is 24.6% larger. In the measured cell, the relaxed fractional coordinates put every atom within 0.21 Å of its measured place. One In atom's 6 nearest Br in the measured crystal lie at a mean of 2.66 Å, and in the relaxed one the same atoms lie at a mean of 2.73 Å. Either the calculation or the measurement may be at fault, since published coordinates are often much less sure than the cell."], "notes_on_the_results": {"notes": ["Relaxed InBr₃: space group C2/m, 8 atoms in the primitive cell, 37.77 Å³ per atom, 3.90 g/cm³", "Neighbours: In has 6 Br at 2.73 Å [InBr₆ octahedron, angles 86 to 95°]. Br1 has 2 In at 2.73 Å (94° apart). Br2 has 2 In at 2.73 Å (94° apart).", "The strongest bonds, judged by their lengths, form layers, and the shortest contact between those is Br–Br at 4.61 Å.", "Formation energy: −0.843 eV per atom, from tetragonal In (space group I4/mmm) and solid Br₂ (space group Cmce).", "Magnetism: no moments survive from a start with parallel spins.", "Band gap (PBE): 2.63 eV, indirect, from the zone-boundary point k = (0, 1, 0) to Γ. The least direct gap is 2.69 eV, at Γ. Here k is in the reciprocal axes of the conventional cell."], "on_the_method": {"caveats": ["Its layers, chains or molecules are all but unbound in this functional, so its volume probably depends on where the relaxation stopped."]}}, "run_times": {"this_calculation": ["VASP, PBE single point (8 atoms, 3×3×3 k-mesh, spin-polarised, light settings): 32 s on 16 vCPUs (AMD EPYC).", "The learned potential PET-OMat, finite-difference Hessian to precondition DFT's relaxation, 3 runs (8 atoms): 8 to 10 s each on 4 vCPUs (AMD EPYC), summing to 28 s.", "VASP, PBE relaxation, 3 runs (8 atoms): from 83 s (3×3×3 k-mesh, 3 steps) to 2.7 min (3×3×3 k-mesh, 7 steps) on 16 vCPUs, summing to 5.8 min.", "VASP, PBE single point with band energies (8 atoms, 32 k-points, bands at 98 k-points): 93 s on 16 vCPUs (AMD EPYC).", "Together these used 2.1 vCPU-hours."]}}